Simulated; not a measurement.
{"step": "Co(iPr-amd)2* → Co(iPr-amd)* + iPr-amd*", "covered_by": "Cl*, 8 in the cell, or 5.1 a nm²", "abbreviations": {"iPr-amd": "N,N'-diisopropylacetamidinate, C8H17N2"}, "face": "CoSi(100)", "about": "Part of a network of reactions for the thermal atomic layer deposition of CoSi on itself. The slab was cut from the crystal at rev-vdW-DF2's lattice (a = 4.419 Å), and is 7.5 Å thick, with its lowest 50% of atoms held and Co and Si outermost. In rev-vdW-DF2 it had the lowest surface energy, by only 1 to 3%, of 29 endings of 6 low-index faces that aren't polar, each in its smallest cell, at chemical potentials midway between those of the film's equilibria with its two neighbouring solids. In rev-vdW-DF2's tests of this slab with Cl, CO and an adatom, a finer k-mesh than the energies' moved an energy of adsorption by up to 0.008 eV (0.5%), a wider cell (where the site was the same) by 0.005 eV (0.3%), and more held layers by 0.01 eV (0.7%), where the percentages are of those energies' mean size. The clean slab has no moment in rev-vdW-DF2, but r²SCAN+rVV10 has a magnetic state that is 20 meV an atom lower, which isn't used.", "method": "Plane-wave PAW DFT in our DFT code. rev-vdW-DF2 made the structures and vibrations, from starts that learned potentials proposed, and r²SCAN+rVV10, optB88-vdW and RPBE are single points on those structures. optB88-vdW is close kin to rev-vdW-DF2, so their agreement shows little. RPBE has no dispersion, so it binds large fragments too weakly, to the slab and to each other. A star marks what is adsorbed. Energies are electronic, with no zero-point energy unless they say so. PET-MAD ran with D3 dispersion. The slab is Co64Si64, with its lowest 64 atoms held, in a cell of 1.56 nm² by 27.5 Å, with a dipole correction. Its k-mesh is 2×2 shifted for structures and 2×2 shifted for energies, which are extrapolated from a Gaussian smearing of 0.2 eV. Each energy had a search for lower electronic states. rev-vdW-DF2's also tested for a magnet, and the other methods have spin only where it found one. In a bond or a structure the slab's atoms are marked (s) and the layer's (l), and z is from the slab's highest atom under the layer alone. Atoms count as bonded within 1.22 times the sum of their covalent radii plus 0.1 Å, and hollows of different stacking aren't told apart. Wavenumbers are with the slab held still, so by the reduced mass the stretch of a bond to one of its atoms is too low, by up to about half where that atom is much the lighter. The layer is held still too, so the stretch of a heavy atom's bond to one of its light atoms can be several times too low. The layer's copies are spectators, and whatever the equation names is added to them. Every structure has that same count, which stay whole on the slab but are arranged anew, and its energy is taken against the layer alone, as its own search arranged it, which needn't be the lowest way. What is added can squeeze the spectators into the rest of a small cell, which can cost more than on a wide face at this coverage. Only a metal atom that is added, bare or in a complex, may bond to spectators, and not if one of its ligands is their like. Any other bond to one counts as another species, and so as another step. Whether such a layer would form, or last at a process's temperature, isn't tested here. Each reactant and product is at its lowest found, in a cell of its own with the whole layer. But Co(iPr-amd)2* was sought by landing the free molecule, so a lower form may lie behind a barrier. A path may pass through such a form, and the values still count from the given one.", "the_layer_alone_in_rev-vdW-DF2": {"copies_by_their_bonds": {"Cl to 1 Co and 1 Si": 8}}, "search": "The learned potential PET-MAD began 32 scans, tried tops in 96 further arrangements of the spectators, and refined the lowest. DFT tried 3 of its lowest paths, and a lower one may exist. Moves between sites, of the spectators too, are taken to be faster than the step.", "known_errors": ["Against 15 barriers of small molecules on Ru, Rh, Ir and NiAl, derived from measurements (three are those of functionals that match molecular beams, one of them RPBE), the mean absolute error was 0.41 eV (46% of the mean size) in rev-vdW-DF2, 0.50 (55%) in r²SCAN+rVV10, 0.35 (39%) in optB88-vdW and 0.16 (18%) in RPBE. On average rev-vdW-DF2 put the 7 from the gas 0.56 eV (77%) too low, the 5 splittings on the surface 0.29 eV (31%) too low and the 3 recombinations 0.28 eV (22%) too high. In rev-vdW-DF2, 29 differences between them of over 0.2 eV (0.87 on average) were 58% off, and 86% had the right sign. So rev-vdW-DF2 missed our pass mark (0.2 eV and 25%, with differences under 50% off and 85% right in sign). RPBE met it. Trends between faces are barely tested. No measured case had a halogen, a precursor or a large ligand, or was on Mo or a silicide.", "In all 26 whole reactions that were checked against tabulated enthalpies (of metal halides, carbonyls and RuO₄), all four methods put the way from the gaseous precursor to the film too far uphill, by a mean 1.6 to 1.9 eV a molecule (47% to 57% of the mean size). Their spread doesn't show this error, and how it's shared among the steps is unknown.", "That check is of clean faces. Among spectators only two values were checked, water's binding among O on Ru and CO's barrier to burning among O on Rh (with 0.44 of a layer, against the measured 0.5), and the mean absolute error was 0.18 eV (20% of the mean size) in rev-vdW-DF2, 0.33 (37%) in r²SCAN+rVV10, 0.18 (21%) in optB88-vdW and 0.27 (30%) in RPBE. These are too few for a pass.", "A lower arrangement may exist. A fragment that is no step's reactant has seldom had such a start.", "Of 161 random states and tops on covered faces, a search twice as long from another seed found one lower by over 0.1 eV for 29 (18%), by 1.12 eV at most, and only a higher one for 25. It found one for 1 of the 2 that had none.", "In 14 random cases with no spin in the narrower cells, VASP's r²SCAN+rVV10 gave the saddles' heights over their two ends within 0.008 eV of this program's on average (1.0% of their mean size), and 0.04 eV at worst."], "outcome": "In DFT a rough band between a minimum of the reactants and one of the products showed no saddle above both, so the top is the highest minimum on it.", "top_above_the_reactants_eV": {"covered": {"r²SCAN+rVV10": 1.52, "optB88-vdW": 1.3, "RPBE": 5.18}, "clean": {"rev-vdW-DF2": 0.0, "r²SCAN+rVV10": 0.0, "optB88-vdW": 0.0, "RPBE": 0.0}}, "top_above_the_free_molecule_eV": {"covered": {"optB88-vdW": -0.81, "RPBE": 5.25, "signs": "differ, but only by RPBE's"}, "clean": {"rev-vdW-DF2": -4.35, "optB88-vdW": -4.43, "RPBE": -0.25}}, "entrance": "PET-MAD pressed the molecule through the layer onto the slab and lifted it off in several ways, and DFT relaxed only the highest point of the lowest one or two, with the height of its centre held and springs that keep its bonds from stretching far, which can raise it. A point whose layer then moved by over 0.8 Å is passed over, so the easiest way in may be lower. It lay 4.9 Å from the slab, and at -0.69 eV against the free molecule in rev-vdW-DF2. So no clear barrier over the gas was seen, but the potential may hide one further in.", "rates": {"about": "By transition-state theory, at kT/h over the highest in free energy of the top and the two sides, with no tunnelling, diffusion or count of equivalent paths. Where two fragments meet, a constant is per site, and is to be multiplied by both coverages. The adsorbate's atoms vibrate harmonically on a rigid slab, with imaginary modes and those under 50 cm⁻¹ raised to that, which understates the entropy of what is loosely bound. They leave out the layer's own vibrations and the entropy of its arrangements. The products apart have no energy here, so no rise to them is counted.", "°C": [200, 300, 400], "forward": {"rev-vdW-DF2_zero_point_change_to_the_top_eV": 0.14, "rev-vdW-DF2_prefactor_over_the_top_at_300_°C_per_s": "1.2e+08", "log10_rate_constant_per_s": {"rev-vdW-DF2": [-8.1, -5.4, -3.4], "r²SCAN+rVV10": [-9.5, -6.5, -4.4], "optB88-vdW": [-7.1, -4.5, -2.7], "RPBE": [-48.5, -38.7, -31.8], "range": [41.4, 34.2, 29.1], "range_without_RPBE": [2.4, 2.0, 1.7]}}, "from_the_gas": {"about": "Of an ideal gas that is trapped at every collision, and then either leaves or takes this step, on 15 sites a nm². It assumes a free way to where the path begins, which may be a ready hole in the layer, so the real chance may be orders of magnitude lower.", "collisions_per_site_and_s_at_10_Pa": [4400.0, 4000.0, 3700.0], "log10_chance_per_collision_if_the_way_in_is_free": {"rev-vdW-DF2": [-10.5, -10.7, -10.8], "optB88-vdW": [-5.4, -6.5, -7.2], "RPBE": [-69.9, -59.7, -52.5], "range": [64.5, 53.2, 45.3], "range_without_RPBE": [5.1, 4.2, 3.6]}}}, "in_rev-vdW-DF2": {"apart": {"Co(iPr-amd)2*": "it lies clear of the slab"}, "along_the_path": {"before": {"eV_against_the_top_on_the_structures_mesh": -0.58, "parting_Co1–N45_Å": 2.07, "bonded": "Co to 2 Co and 2 Si; N to 1 Si (×2); N to 1 Co (×2); H to 1 Co"}, "top": {"eV_against_the_top_on_the_structures_mesh": 0.0, "parting_Co1–N45_Å": 3.41, "bonded": "Co to 3 Co and 3 Si; N to 1 Si (×2); N to 1 Co (×2)"}, "after": {"eV_against_the_top_on_the_structures_mesh": 0.0, "parting_Co1–N45_Å": 3.41, "bonded": "Co to 3 Co and 3 Si; N to 1 Si (×2); N to 1 Co (×2)"}}, "at_the_top": {"bonds_to_the_slab_Å": {"Co1–Si(s)": [2.23, 2.35, 2.71], "Co1–Co(s)": [2.55, 2.55, 2.67], "N7–Si(s)": [1.84], "N18–Co(s)": [2.09], "N34–Si(s)": [1.84], "N45–Co(s)": [2.06]}, "own_bonds_Å": {"Co1–C6": 2.31, "C2–C6": 1.51, "C6–N7": 1.35, "N7–C8": 1.5, "C8–C10": 1.53, "C8–C14": 1.53, "Co1–N18": 2.12, "C6–N18": 1.37, "N18–C19": 1.52, "C19–C21": 1.51, "C19–C25": 1.53, "C29–C33": 1.51, "C33–N34": 1.35, "N34–C35": 1.49, "C35–C37": 1.54, "C35–C41": 1.53, "C33–N45": 1.33, "N45–C46": 1.5, "C46–C48": 1.53, "C46–C52": 1.54}, "bader_charge_e": -1.17, "bader_charges_e": {"Co1": 0.07, "C2": 0.02, "C6": 0.84, "N7": -1.36, "C8": 0.3, "C10": 0.02, "C14": 0.02, "N18": -1.03, "C19": 0.3, "C21": 0.02, "C25": 0.02, "C29": 0.01, "C33": 0.99, "N34": -1.38, "C37": 0.03, "C41": 0.02, "N45": -1.07, "C46": 0.31, "C48": 0.02, "C52": 0.01}, "work_function_eV": {"the_layer_alone": 5.61, "with_it": 4.1}, "moment_of_the_cell_μB": 2.13, "wavenumbers_cm-1": "57 82 89 95 103 113 115 124 138 144 151 155 157 166 174 181 187 189 192 200 207 207 218 232 247 251 262 275 284 292 303 312 314 330 341 344 354 384 405 409 412 417 425 440 445 454 463 490 497 505 551 589 600 670 705 774 778 810 816 871 873 892 902 904 907 912 932 932 934 938 940 993 995 997 998 1008 1033 1070 1088 1104 1111 1115 1116 1119 1127 1146 1150 1163 1176 1275 1288 1296 1297 1302 1312 1329 1333 1337 1339 1346 1348 1352 1355 1360 1363 1372 1373 1376 1394 1401 1404 1417 1419 1421 1426 1428 1430 1432 1434 1435 1439 1446 1448 1452 1454 1457 1463 1468 1476 1479 1486 2923 2934 2939 2944 2947 2947 2950 2958 2972 2976 2988 2996 2999 3000 3003 3005 3007 3009 3011 3016 3018 3018 3025 3025 3031 3035 3037 3045 3047 3049 3051 3060 3094 3129", "to_the_nearest_spectators_Å": ["H9–Cl(l) 2.26", "H36–Cl(l) 2.30", "H47–Cl(l) 2.47"], "structure_Å": "Co1 0.00 0.00 1.18; C2 -0.77 -0.58 4.41; H3 -0.43 0.46 4.45; H4 -1.65 -0.67 5.06; H5 0.02 -1.20 4.81; C6 -1.08 -0.97 2.98; N7 -0.60 -2.16 2.55; C8 -0.30 -3.28 3.52; H9 -0.35 -4.16 2.86; C10 1.10 -3.27 4.13; H11 1.21 -2.58 4.98; H12 1.86 -3.03 3.37; H13 1.32 -4.28 4.51; C14 -1.42 -3.51 4.54; H15 -1.35 -4.56 4.88; H16 -2.41 -3.38 4.09; H17 -1.34 -2.88 5.44; N18 -1.87 -0.20 2.17; C19 -2.71 0.75 3.00; H20 -2.13 0.98 3.89; C21 -3.05 2.09 2.41; H22 -2.18 2.61 2.01; H23 -3.80 2.03 1.61; H24 -3.47 2.73 3.21; C25 -3.98 0.03 3.47; H26 -4.69 -0.11 2.64; H27 -3.76 -0.96 3.89; H28 -4.47 0.65 4.24; C29 3.15 2.87 3.98; H30 4.08 2.33 4.15; H31 2.57 2.87 4.91; H32 3.41 3.90 3.71; C33 2.41 2.24 2.82; N34 2.75 0.99 2.45; C35 3.39 0.02 3.40; H36 3.04 -0.94 2.99; C37 2.86 0.06 4.84; H38 1.78 0.29 4.87; H39 3.01 -0.94 5.28; H40 3.38 0.78 5.48; C41 4.92 0.00 3.37; H42 5.30 -0.04 2.34; H43 5.27 -0.91 3.89; H44 5.36 0.87 3.86; N45 1.51 2.92 2.11; C46 0.64 3.87 2.87; H47 0.04 4.37 2.10; C48 -0.28 3.00 3.74; H49 -0.62 2.14 3.16; H50 -1.15 3.57 4.09; H51 0.28 2.64 4.62; C52 1.20 4.98 3.77; H53 1.44 4.63 4.78; H54 2.08 5.48 3.35; H55 0.39 5.72 3.87; Co(s) 0.23 -1.43 -0.92; Si(s) -0.72 0.83 -0.76; Si(s) 2.26 0.47 0.75; Si(s) -0.80 -2.56 0.76; Co(s) -2.22 -0.72 0.17; Co(s) 0.92 2.32 0.23; Cl(l) 1.24 -5.26 1.70; Cl(l) 4.04 -2.63 1.81; Cl(l) -2.19 5.41 2.14"}}, "notes": ["Each method takes the free molecule at its own lowest spin, with 1 unpaired electron in rev-vdW-DF2, but 3 in r²SCAN+rVV10 and 3 in RPBE. On the surface they all began from rev-vdW-DF2's spin, so one that favours another may bind it too weakly, by up to several tenths of an eV.", "Co(iPr-amd)2* is bound differently on the clean face (Co to 3 Co and 2 Si; N to 1 Si (×2); N to 1 Co (×2)), so the two faces' values are of unlike states.", "The clean face's top is no saddle."], "doubts": ["Some of these results are doubtful; see the notes after them."], "notes_on_the_results": {"doubts": ["Co(iPr-amd)2* has a moment, but r²SCAN+rVV10 would make the whole slab a magnet. So that method ran without spin, and its energy includes rev-vdW-DF2's change with spin, of -0.28 eV.", "Co(iPr-amd)2* has no bond to the surface, but a Bader charge of +0.52 e in rev-vdW-DF2. The energy of such a transfer of charge depends on the cell's area, and these functionals tend to overstate it.", "Co(iPr-amd)2* on the clean face has a moment, but r²SCAN+rVV10 would make the whole slab a magnet. So that method ran without spin, and its energy includes rev-vdW-DF2's change with spin, of -0.08 eV.", "The top, with the layer, moves an atom of the slab by about 1.11 Å, so it doesn't simply lie on the face as that was cut.", "The top has a moment, but r²SCAN+rVV10 would make the whole slab a magnet. So that method ran without spin, and its energy includes rev-vdW-DF2's change with spin, of -0.12 eV.", "The clean face's top has a moment, but r²SCAN+rVV10 would make the whole slab a magnet. So that method ran without spin, and its energy includes rev-vdW-DF2's change with spin, of -0.08 eV."]}, "run_times": ["a search for a fragment's layers with the learned potential PET-MAD (152 atoms): 6,152 s on 16 vCPUs (AMD EPYC).", "anneals by molecular dynamics, and relaxations with a learned potential, and not DFT (136 atoms): 141 s on one shared H100.", "relaxations with a learned potential, and not DFT (136 atoms): 2 s on one shared H100.", "rev-vdW-DF2 relaxation of a slab in our DFT code, 5 runs (136 atoms): 113 to 882 s each on 16 vCPUs (AMD EPYC, Intel Xeon).", "rev-vdW-DF2 single point on a slab in our DFT code, with a search for lower electronic states, 5 runs (136 to 191 atoms): 130 to 4,461 s each on 16 vCPUs (Intel Xeon).", "a search for a fragment's poses with the learned potential PET-MAD (183 atoms): 3,096 s on 16 vCPUs (AMD EPYC).", "a search for a step's saddles with the learned potential PET-MAD, 2 runs (183 to 191 atoms): 5,527 to 8,229 s each on 16 vCPUs (AMD EPYC, Intel Xeon).", "a search for a fragment's poses among spectators with the learned potential PET-MAD (191 atoms): 3,308 s on 16 vCPUs (AMD EPYC).", "rev-vdW-DF2 search for a saddle and its ends in our DFT code, with the learned potential PET-MAD choosing the steps (191 atoms): 12,167 s on 16 vCPUs (AMD EPYC).", "r²SCAN+rVV10 single point on a slab in our DFT code, with a search for lower electronic states, 2 runs (136 to 191 atoms): 246 to 282 s each on 16 vCPUs (AMD EPYC, Intel Xeon).", "optB88-vdW single point on a slab in our DFT code, with a search for lower electronic states, 2 runs (136 to 191 atoms): 56 to 902 s each on 16 vCPUs (AMD EPYC).", "RPBE single point on a slab in our DFT code, with a search for lower electronic states, 2 runs (136 to 191 atoms): 40 to 1,733 s each on 16 vCPUs (AMD EPYC, Intel Xeon).", "rev-vdW-DF2 force constants of an adsorbate by finite differences in our DFT code, 10 runs (191 atoms): 2,198 to 6,871 s each on 16 vCPUs (AMD EPYC, Intel Xeon)."]}